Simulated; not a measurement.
{"formula": "Zr5Pb3Sb", "space_group": "P6_3/mcm", "property": "surface energy and work function", "of": {"face": "(0 0 0 1)", "terminations": ["Zr3Pb3, with Zr2Sb at 1.51 Å beneath it as cut", "Zr2Sb, with Zr3Pb3 at 1.51 Å beneath it as cut"]}, "method": {"name": "r²SCAN on a slab", "program": "dft", "known_error": "In our r²SCAN tests, work functions were 0.2 eV too low on average and up to 0.7 (37 faces of 16 crystals), and five elements' mean surface energies within 21% of measurement; compounds' are untested."}, "notes": ["The surface stress is rough: in our test on one face of a metal, it went from 0.8 to 1.9 N/m with the mesh and the thickness.", "The cut breaks 17.5 Zr–Pb (3.15 to 3.18 Å), 11.6 Zr–Zr (3.03 to 3.58 Å), 4.4 Zr–Sb (2.90 Å) and 1.5 Sb–Sb (3.03 Å) bonds per nm², for the two new faces together.", "The slab's two sides differ, so its energy and stress are their means, and any pair of numbers is in the order of the terminations.", "The slab is bare and stoichiometric. A learned potential (PET-OMat) chose its cut and starting positions, from which r²SCAN relaxed it, with its middle held. A reconstruction may have been missed, and no other thickness was tried.", "The values leave out spin–orbit coupling."], "values": {"mean_surface_energy_J_per_m2": 1.34, "work_function_eV": [3.86, 3.36], "mean_tensile_surface_stress_averaged_over_directions_N_per_m": 1.4, "outer_atoms_move_out_from_slab_middle_A": [{"Zr": -0.19, "Pb": 0.11}, {"Zr": -0.27, "Sb": 0.14}]}, "structure": {"cell": {"a": 8.908, "c": 6.055}, "sites": [["Zr", "4d", "1/3", "2/3", 0], ["Zr", "6g", 0.2775, 0, 0.25], ["Pb", "6g", 0.6117, 0, 0.25], ["Sb", "2b", 0, 0, 0]], "relaxed_in": "r²SCAN", "starting_structure": "a calculated one from the Open Quantum Materials Database", "slab": {"atoms": 36, "thickness_A": 12.1, "surface_cell": {"a": 8.91, "b": 8.91, "gamma": 120.0}}}, "ground_state": {"method": "r²SCAN", "program": "dft", "energy_above_hull_meV_per_atom": 0, "magnetic_order": "none"}, "notes_on_the_results": {"notes": ["Another cut of this face gives 1.32 J/m²."]}, "run_times": {"this_property": ["The learned potential PET-OMat, first guess at the structure, which DFT may not use (18 atoms): 7 s on 4 vCPUs (AMD EPYC).", "The learned potential PET-OMat, screening and relaxations of candidate slabs, 4 runs: from 58 s (at most 112 atoms, 1 face) to 3.1 min (at most 112 atoms, 12 faces) on 16 vCPUs, summing to 7.0 min.", "r²SCAN relaxation in a fixed cell, 5 runs (cell with vacuum): from 23 s (36 atoms, 25 k-points, 5 steps) to 1.9 min (90 atoms, 12 k-points, 6 steps) on 16 vCPUs, summing to 6.3 min.", "r²SCAN single point, 9 runs: from 18 s (18 atoms, 539 k-points) to 8.5 min (90 atoms, 24 k-points, cell with vacuum) on 16 vCPUs, summing to 21 min.", "Together these used 9.0 vCPU-hours.", "These runs were for 5 cuts of its faces together."]}}